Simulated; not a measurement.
{"formula": "KLi2AsO4", "space_group": "I-42m", "property": "band gap", "method": {"name": "HSE06, without phonons or spin–orbit coupling, but for the values that name the coupling", "program": "dft"}, "notes": ["Coordinates of k are in the reciprocal axes of the conventional cell."], "values": {"band_gap_eV": 6.22, "gap_type": "indirect", "valence_top_at": "zone-boundary point k = (0.5, 0.5, 0)", "conduction_bottom_at": "Γ", "least_direct_gap_eV": 6.45, "least_direct_gap_at": "Γ", "band_gap_with_spin_orbit_eV": 6.22}, "structure": {"cell": {"a": 5.298, "c": 7.053}, "sites": [["K", "2a", 0, 0, 0], ["Li", "4d", 0, 0.5, 0.25], ["As", "2b", 0, 0, 0.5], ["O", "8i", 0.1832, 0.1832, 0.3584]], "relaxed_in": "r²SCAN", "starting_structure": "a calculated one from the Alexandria database"}, "ground_state": {"method": "r²SCAN", "program": "dft", "energy_above_hull_meV_per_atom": 40, "band_gap_eV": 5.01, "magnetic_order": "none"}, "notes_on_the_results": {"notes": ["Spin–orbit coupling doesn't change the gap in r²SCAN on this structure, and so is taken not to change HSE06's."], "on_the_method": {"known_error": "In our tests on 19 crystals other than halides to which it gave over 6 eV, HSE06 missed the measured gap, mostly an edge of absorption, by 0.65 eV on average, and was usually too narrow."}}, "run_times": {"this_property": ["HSE06 single point with band energies, 2 runs (8 atoms, 75 k-points): 12 s (bands at 4 k-points) and 13 s (bands at 1 k-point) on 16 vCPUs (Intel Xeon).", "r²SCAN+SOC single point with band energies (8 atoms, 5×5×5 k-mesh, with a search for the band edges over many further k-points): 18 s on 16 vCPUs (Intel Xeon).", "Together these used 11 vCPU-minutes.", "Of these, the runs added for a study of the band edges with spin–orbit coupling (methods run: r²SCAN+SOC) used 4.8 vCPU-minutes.", "A calculation may also rest on runs that weren't added for it."]}}